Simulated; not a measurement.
{"formula": "Cs2CaRuH6", "space_group": "P-3m1", "property": "effective masses", "method": {"name": "r²SCAN without spin–orbit coupling or phonons, as the bare bands' conductivity masses, averaged over each edge's carriers at 300 K", "program": "The DFT code and BoltzTraP2 26.3.1"}, "notes": ["A carrier's mass is the harmonic mean over directions.", "The distance to the next band is the least at one k-point, among the states within 0.1 eV of the edge.", "Spin–orbit coupling splits a degenerate valence top, and can make the holes' density-of-states mass lighter.", "The remaining notes are on the crystal's structure and ground state.", "The gap in r²SCAN is typically 20 to 30% too narrow, by our tests."], "caution": "Some of these results are doubtful; see the notes after them.", "structure": {"cell": {"a": 6.556, "c": 5.551}, "sites": [["Cs", "2d", "1/3", "2/3", 0.3371], ["Ca", "1a", 0, 0, 0], ["Ru", "1b", 0, 0, 0.5], ["H", "6i", 0.1268, 0.8732, 0.6782]], "relaxed_in": "r²SCAN", "starting_structure": "a calculated one from the Alexandria database"}, "values": {"electron_mass_mₑ": 0.62, "electron_masses_by_direction_mₑ": {"in the ab plane": 0.68, "along c": 0.52}, "electron_density_of_states_mass_mₑ": 0.61, "effective_density_of_conduction_states_at_300_K_per_cm3": 1.2e+19, "conduction_bottom_at": "Γ", "distance_to_the_next_conduction_band_eV": 1.27, "hole_mass_mₑ": 6.6, "hole_masses_by_direction_mₑ": {"in the ab plane": 6.7, "along c": 6.3}, "hole_density_of_states_mass_mₑ": 9.6, "effective_density_of_valence_states_at_300_K_per_cm3": 7.5e+20, "valence_top_at": "A", "distance_to_the_next_valence_band_eV": 0.0}, "ground_state": {"method": "r²SCAN", "program": "dft", "energy_above_hull_meV_per_atom": 68, "magnetic_order": "none"}, "notes_on_the_results": {"notes": ["Two bands meet at the valence top, to within 5 meV."], "on_the_method": {"known_error": "We have no test on bands as narrow as its holes', whose masses depend strongly on the functional, and whose real carriers often hop as small polarons."}}, "run_times": {"this_property": ["r²SCAN single point with band energies, 2 runs (10 atoms, 48 k-points): 10 s (bands at 70 k-points) and 13 s (bands at 51 k-points) on 4 vCPUs (Intel Xeon).", "r²SCAN single point with band energies, 3 runs (10 atoms, 48 k-points): from 6 s (bands at 220 k-points) to 10 s (bands at 320 k-points) on 16 vCPUs, summing to 26 s.", "BoltzTraP2, band interpolation and Boltzmann transport (10 atoms, 4 bands, 301 irreducible k-points): 6 s on 4 vCPUs (Intel Xeon).", "Together these used 8.9 vCPU-minutes."]}}